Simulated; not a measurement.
{"formula": "Ca2InRuO6", "space_group": "C2/m", "property": "band gap", "method": {"name": "HSE06, without phonons or spin–orbit coupling", "program": "dft", "known_error": "In our one test on a magnet of a 4d or 5d metal HSE06's gap was about 2 eV wider than the measured one, and in 44 magnetic insulators of 3d metals it missed by 0.7 eV on average."}, "notes": ["Whether the gap is direct is judged in the zone of the magnetic cell, which is twice as large as the crystal's primitive cell and folds its bands.", "HSE06 with spin–orbit coupling isn't set up here for magnets.", "Spin–orbit coupling, which is left out, may change this gap.", "The remaining notes are on the crystal's structure and ground state.", "r²SCAN can choose the wrong magnetic order, or give one to a crystal that really has none."], "caution": "The crystal's structure or ground state is in some doubt; see the notes after the results.", "values": {"band_gap_eV": 2.42, "gap_type": "indirect", "least_direct_gap_eV": 2.56, "band_gap_with_spin_orbit_eV": null}, "structure": {"cell": {"a": 9.55, "b": 5.582, "c": 5.591, "beta": 124.46}, "sites": [["Ca", "4i", 0.2475, 0, 0.725], ["In", "2a", 0, 0, 0], ["Ru", "2d", 0, 0.5, 0.5], ["O", "4i", 0.2659, 0, 0.1557], ["O", "8j", 0.0629, 0.2578, 0.3263]], "relaxed_in": "r²SCAN", "starting_structure": "a calculated one, made by putting other elements into a structure from the Materials Project or the Crystallography Open Database and relaxing it with the learned potential PET-OMat"}, "ground_state": {"method": "r²SCAN", "program": "dft", "energy_above_hull_meV_per_atom": 28, "band_gap_eV": 1.21, "magnetic_order": "antiferromagnetic"}, "notes_on_the_results": {"notes": ["The remaining notes are on the crystal's structure and ground state.", "The ground state leaves out spin–orbit coupling, which is strong on Ru, and can change or remove the moments, and with them the order and any gap."]}, "run_times": {"this_property": ["HSE06 single point with band energies (20 atoms, 36 k-points, bands at 8 k-points, spin-polarised): 42 s on 16 vCPUs (AMD EPYC)."]}}